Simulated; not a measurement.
{"formula": "Pd3Cu3B", "space_group": "Fd-3m", "property": "optical response and colour of a metal", "method": {"name": "r²SCAN", "program": "dft", "known_error": "In our tests on 21 metals, its reflectance near 633 nm missed the measured one by 4 percentage points in the median, but by 19 to 28 in copper, TiN and AuAl₂, and in an earlier test by 38 in VN."}, "notes": ["The spectrum is that of independent particles, without local fields or spin–orbit coupling. The free electrons' damping isn't calculated, but taken as 0.1 eV. The transitions between bands are smeared by 0.1 eV, and their lifetimes, which would smooth peaks and dips, are left out.", "A reflectance is a flat surface's at normal incidence, and the colour is that of its mirror reflection in daylight. They and ε are means over polarisations. The film is free-standing and has that mean ε, and the sunlight is AM1.5G. The sphere is far smaller than the wavelength, and a value for a range is a mean over photon energy. The dip is the lowest clear local minimum from 390 to 750 nm, and its place is only rough.", "r²SCAN puts the filled d bands of Cu too high, so any transitions from them begin too low, in a true metal by some tenths of an eV.", "The lowest plasmon is taken as the first energy at which ε₁ rises through zero with an ε₂ under 2, or under 5 if that zero is sharp."], "structure": {"origin_choice": 2, "cell": {"a": 11.136}, "sites": [["Pd", "48f", 0.4279, 0.125, 0.125], ["Cu", "16c", 0, 0, 0], ["Cu", "32e", 0.2068, 0.2068, 0.2068], ["B", "16d", 0.5, 0.5, 0.5]], "relaxed_in": "r²SCAN", "starting_structure": "a measured one from the Crystallography Open Database"}, "values": {"unscreened_plasma_energy_of_free_electrons_eV": 3.81, "lowest_plasmon_eV": null, "interband_onset_eV": null, "reflectance_percent": {"450 nm": 57, "550 nm": 62, "633 nm": 57, "650 nm": 57}, "permittivity_at_633_nm": {"ε1": -3.1, "ε2": 21}, "dip_in_reflectance": {"wavelength_nm": 640, "reflectance_percent": 57}, "interband_ε2": {"0.5 eV": 99, "0.75 eV": 75, "1 eV": 47, "1.25 eV": 28, "1.5 eV": 20, "2 eV": 21, "3 eV": 11, "5 eV": 5.6}, "plasmonic_quality_−ε1/ε2_at_633_nm": 0.15, "colour_CIELAB": {"L*": 82, "a*": -4, "b*": 3, "C*": 5}, "sunlight_absorbed_by_an_opaque_piece_percent": 35, "daylight_through_a_10_nm_film_percent": 22, "absorption_of_a_small_sphere_in_water_um2_per_um3": {"400 to 700 nm": 18, "700 to 1350 nm": 5.1}, "mean_interband_ε2_from_800_to_2500_nm": 51}, "ground_state": {"method": "r²SCAN", "program": "dft", "energy_above_hull_meV_per_atom": 0, "magnetic_order": "none"}, "notes_on_the_results": {"notes": ["The mean ε₁ first rises through zero at 4.85 eV, but with an ε₂ of 5.5 that is too damped to count as a plasmon. The mean ε has no plasmon up to 24 eV.", "The mean ε₂ of the transitions between bands is already over 1 at 0.3 eV, the lowest energy that is looked at, so no onset is given.", "The absorption of a small sphere of it in water has no strong, clear peak between 0.5 and 5 eV, but rises to 67 μm² per μm³ by 5 eV. The sphere's plasmon needs ε₁ near −3.5 and a small ε₂."]}, "run_times": {"this_property": ["r²SCAN single point with independent-particle optics (28 atoms, 6×6×6 k-mesh, 401 bands, k·p interpolation between the k-points): 4.0 min on 4 vCPUs (AMD EPYC)."]}}